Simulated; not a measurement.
{"property": "binding of a point defect to a dislocation", "host": "AlP", "host_structure": "zinc-blende", "dislocation": "30° Shockley partial", "burgers_vector": "1/6⟨112⟩, 2.24 Å long", "line": "⟨110⟩", "glide_plane": "{111}", "core": "P core", "form": "glide set, with its core atoms paired along the line", "defect": "Cr in place of Al", "series": ["Substitutes for Al, and its vacancy, at the 30° Shockley partial (P core) in AlP, by defect", "Cr in place of Al at the dislocations of AlP, by dislocation"], "definition": "The defect's energy in the perfect crystal less that at its best place found at the core, each over the same cell without it, so that a positive value means attraction. The defect is defined by the atoms added and removed, and may take any shape. The main value has the Fermi level at the middle of each method's own gap, and on each side the charge that HSE06 makes stable there, among those found. The cores' own bands keep their filling.", "cell": "A periodic cell of 576 atoms, 15.5 Å long along the line, has two straight dislocations of opposite sign, joined by a ribbon of intrinsic stacking fault. Each lies 19 Å from the nearest other, and the cell was strained to cancel its mean stress, except along the line. The two cores are chemically unlike, and can carry opposite charges, which shifts each one's electrostatic potential. One dislocation takes the defect.", "method": "Plane-wave PAW DFT in our DFT code, at 0 K, with no vibrations or spin–orbit coupling. Every run has a cutoff of 330 eV (the middle of its fade, and below the program's default for many elements) and Gaussian smearing of 0.01 eV. r²SCAN relaxed the structures, at its own lattice. The values in HSE06 and a dielectric-dependent r²SCAN hybrid (13.6% exact exchange, which is 1/ε∞ in r²SCAN) are single points on those. Each supercell's energy follows our DFT code's search for lower electronic states, magnetic ones included. The reference is a perfect supercell of 576 atoms with the same length along the line. Forces are under 0.02 eV/Å, at the k-point (¼, ¼, ¼). Charged cells have Kumagai and Oba's correction, with r²SCAN's static permittivity (a mean of 9.5), and the two cells are aligned by the potential at the atoms farthest from the cores. A charge counts only where our own test finds its carriers bound to the defect, and not spread through the cell or along a core. A carrier that only a hybrid's own relaxation would trap is missed.", "search": "At the core the learned potential PET-OMat made 67 relaxations, from unlike sites and from random leaps. At each charge of the main search another learned potential relaxed 47 starts. DFT relaxed 20 structures: the lowest of those and some sites picked for their strain or bonding, and at other charges its own lowest and some with a bond opened. The perfect crystal was searched likewise, with 4 in DFT.", "known_errors": "This kind of calculation missed its small check against measurements. In Si, r²SCAN binds neutral O 44% and neutral B 90% more strongly than measured, and neutral Au 53% more weakly, though measurements average over sites. A weaker check of sites, mostly against images of nitride alloys, passed with 9 of 10: in eight cases in GaN, AlN and diamond (four from one experiment) r²SCAN puts the solute on the observed side of the core, as its size alone would, and in GaN it picks the dislocation that gathers more Al, but not the one that gathers more Mg. Binding energies in other hosts, and the charge levels, are unchecked. In 15 repeats, a cell with 1.8 times the atoms changed r²SCAN's binding by 0.025 eV (3%) on average, and by up to 0.08 eV (20%) for a charged dopant in GaAs. In 5, a longer line changed it by 0.016 eV (1%) on average. In 29 random cases, two searches from different seeds, one twice as wide and neither with exchanges of atoms, gave main values within 0.05 eV in 25. For a vacancy and an interstitial in SiC they differed by 0.6 and 0.7 eV (19 and 66%). In 6 cases the energy at some charge differed by over 0.1 eV, so the other charges and the levels are less sure. On 67 bindings in 14 semiconductors, r²SCAN in VASP differed by 0.024 eV (2%) on average, and at most by 0.18 eV (43%), for Cu in InP. That leaves out five in which VASP ended in another spin state, and those in which it gave no value. In 58 tests of r²SCAN, PBEsol and RPBE on small cells, these settings gave forces within 0.5% of those at 600 eV with the default cores.", "doubts": ["A charged defect's binding here includes the electrostatic potential of a charged line, which depends on the distance to the other core, and in a real crystal on its screening.", "Some of these results are doubtful; see the notes after them."], "charge": {"at_the_core": -1, "in_the_perfect_crystal": 0}, "binding_energy_eV": {"r²SCAN": 0.8, "HSE06": 0.99, "dielectric-dependent r²SCAN hybrid": 0.96}, "agreement": "All find attraction. They span 0.19 eV, or 21% of their mean size.", "by_charge": {"+1": {"r²SCAN at the core": "changes the other dislocation's bonds, probably by passing carriers to it", "r²SCAN in the perfect crystal": "4 P at 2.32 Å, 2.0 μB"}, "0": {"r²SCAN at the core": "4 P at 2.34–2.40 Å, 3.0 μB", "r²SCAN in the perfect crystal": "4 P at 2.36–2.37 Å, 3.0 μB", "binding_eV": {"r²SCAN": 0.43, "HSE06": 0.43}}, "−1": {"r²SCAN at the core": "4 P at 2.41–2.45 Å, 4.0 μB", "r²SCAN in the perfect crystal": "4 P at 2.41 Å, 4.0 μB", "binding_eV": {"r²SCAN": 1.17, "HSE06": 1.19}}, "−2": {"r²SCAN at the core": "5 P at 2.40–2.78 Å, 3.0 μB, but not stable while the clean core is neutral, so the core itself may hold these carriers", "r²SCAN in the perfect crystal": "4 P at 2.42 Å, 5.0 μB, and metastable, as freeing carriers to a band gains 0.14 eV"}, "−3": {"r²SCAN at the core": "5 P at 2.42–2.86 Å, 4.0 μB, but not stable while the clean core is neutral, so the core itself may hold these carriers", "r²SCAN in the perfect crystal": "not calculated"}}, "charge_levels": {"about": "Transitions between the charges that count, in eV above the perfect crystal's valence edge, so with no shallow, hydrogen-like ones. HSE06 has only the charges that r²SCAN makes stable, or nearly so, in or near its gap, at the core or in the crystal. The core's are given only within the window in which the clean core stays neutral, as judged by the clean array's bands and by opening a bond to trap two carriers.", "r²SCAN": {"crystal's_gap": 1.92, "in_the_perfect_crystal": {"+1/0": 0.62, "0/−1": 1.33}, "window": [1.04, 1.38], "at_the_core": "none found", "binding_eV_with_the_Fermi_level_at_the_window's_ends": [0.88, 1.17]}, "HSE06": {"crystal's_gap": 2.28, "in_the_perfect_crystal": {"+1/0": 0.57, "0/−1": 1.34}, "window": [1.08, 1.72], "at_the_core": "none found", "binding_eV_with_the_Fermi_level_at_the_window's_ends": [0.93, 1.19]}}, "by_place": {"about": "r²SCAN's binding at each unlike place that it relaxed, with the charge 0 there and in the perfect crystal. It leaves out 2 where the defect didn't hold that charge or the other dislocation changed, which may be lower.", "columns": ["x from the core's middle (Å)", "y", "the clean site's volume (% over the crystal's)", "nearest atoms", "binding (eV)"], "rows": [[1.9, 0.4, -0.5, "4 P at 2.34–2.40 Å", 0.43], [0.8, -6.3, -2.7, "4 P at 2.32–2.36 Å", 0.21], [-8.6, 9.7, 0.1, "4 P at 2.36–2.38 Å", 0.02, "between the dislocations"]]}, "structures_in_r²SCAN": {"about": "Of the main states. Atoms are given in Å from the guest, with z along the line, and at the core y normal to {111}. The crystal's nearest neighbours are 2.37 Å apart. A Löwdin charge depends on its basis, and suits only a comparison of the two places.", "clean_core": {"period_ang": 7.75, "in_7.75_ang_of_line": {"rings_of_3_4_5_or_7_atoms": {"5": 3}, "atoms_without_their_four_usual_neighbours": {"P bonded to 3 Al and 1 P": 2}}, "shortest_and_longest_bonds_ang": {"Al–P": [2.32, 2.46], "P–P": [2.28, 2.28]}, "least_and_greatest_bond_angle_deg": [90, 125]}, "at_the_core": {"ang_from_the_core's_middle": 1.7, "side": "level with its middle", "clean_site's_Voronoi_volume_percent_over_the_crystal's": 8.7, "clean_site's_neighbours": {"P": 4}, "electron's_potential_energy_at_the_clean_site_over_the_far_atoms'_eV": -0.55, "nearest_atoms": "4 P at 2.41–2.45 Å", "ang_off_its_site": 0.07, "host_atoms_that_moved_over_0.3_bonds": 0, "Lowdin_charge_e": 0.84, "moment_added_to_the_cell_muB": 4.0, "guest's_Hirshfeld_moment_muB": 3.59, "charge_correction_eV": 0.08, "atoms": ["Cr 0.00 0.00 0.00", "P 1.31 -0.90 1.81", "P 1.19 -0.69 -2.02", "P -0.27 2.34 -0.67", "P -1.97 -0.85 1.18", "Al -1.38 3.10 1.24", "Al 0.18 -0.01 3.65", "Al -1.95 -3.14 0.42", "Al 1.99 3.13 -0.50", "Al 1.33 -3.04 -1.88", "Al 3.44 0.01 1.70", "P -0.17 2.33 3.25", "Al 3.40 0.05 -2.17", "Al 1.40 -3.22 2.01", "Al 0.22 0.06 -4.05", "P -1.96 -0.95 3.43", "Al -4.05 0.07 0.72", "P -0.90 -3.80 -1.66", "P 3.21 2.38 1.47"]}, "in_the_perfect_crystal": {"nearest_atoms": "4 P at 2.36–2.37 Å", "ang_off_its_site": 0.11, "host_atoms_that_moved_over_0.3_bonds": 0, "Lowdin_charge_e": 0.93, "moment_added_to_the_cell_muB": 3.0, "guest's_Hirshfeld_moment_muB": 2.92, "relaxation_volume_from_the_cell's_pressure_ang3": -0.2, "atoms": ["Cr 0.00 0.00 0.00", "P -0.09 2.35 -0.17", "P 1.03 -0.78 -1.99", "P -2.23 -0.78 -0.11", "P 1.10 -0.90 1.90", "Al -0.04 -0.05 3.79", "Al 3.31 -0.05 1.86", "Al -1.17 3.12 1.82", "Al 2.17 3.12 -0.11", "Al -3.38 -0.02 1.84", "Al 3.29 -0.02 -2.01", "Al 1.06 -3.17 -2.00", "Al -2.26 -3.17 -0.08", "Al 1.09 -3.25 1.88", "Al -0.06 -0.01 -3.95", "Al -3.39 -0.01 -2.03", "Al -1.19 3.18 -2.08"]}}, "notes_on_the_results": {"doubts": ["In r²SCAN the clean cell would itself take up charge at that Fermi level, so the neutral line isn't the true reference there."]}, "run_times": ["r²SCAN relaxation of the host alone in the dipole's cell, with a search for lower electronic states, in our DFT code (576 atoms): 26 s on one H100.", "a search of a defect's sites and shapes, with the learned potential PET-OMat, 2 runs (576 atoms): 148 to 185 s each on 16 vCPUs (AMD EPYC 9755).", "r²SCAN relaxation of the defect in the dipole's cell, with a search for lower electronic states, in our DFT code, 20 runs (576 atoms): 44 to 120 s each on one H100.", "relaxations with a learned potential, and not DFT, 9 runs (576 atoms): 4 to 11 s each on one shared H100.", "r²SCAN relaxation of the host after the guest has left, in the dipole's cell, with a search for lower electronic states, in our DFT code, 4 runs (576 atoms): 37 to 126 s each on one H100.", "HSE06 single point of the defect in the dipole's cell, with a search for lower electronic states, in our DFT code, 5 runs (576 atoms): 105 to 147 s each on one H100.", "HSE06 single point of the host alone in the dipole's cell, with a search for lower electronic states, in our DFT code (576 atoms): 45 s on one H100.", "r²SCAN relaxation of carriers that the clean core traps, in the dipole's cell, with a search for lower electronic states, in our DFT code, 2 runs (576 atoms): 28 to 35 s each on one H100.", "HSE06 single point of carriers that the clean core traps, in the dipole's cell, with a search for lower electronic states, in our DFT code (576 atoms): 48 s on one H100.", "dielectric-dependent r²SCAN hybrid single point of the defect in the dipole's cell, with a search for lower electronic states, in our DFT code (576 atoms): 173 s on one H100.", "dielectric-dependent r²SCAN hybrid single point of the host alone in the dipole's cell, with a search for lower electronic states, in our DFT code (576 atoms): 65 s on one H100.", "r²SCAN relaxation of the host alone in the perfect supercell, with a search for lower electronic states, in our DFT code (576 atoms): 24 s on one H100.", "r²SCAN relaxation of the defect in the perfect supercell, with a search for lower electronic states, in our DFT code, 4 runs (576 atoms): 43 to 109 s each on one H100.", "HSE06 single point of the defect in the perfect supercell, with a search for lower electronic states, in our DFT code, 4 runs (576 atoms): 64 to 228 s each on one H100.", "HSE06 single point of the host alone in the perfect supercell, with a search for lower electronic states, in our DFT code (576 atoms): 44 s on one H100.", "dielectric-dependent r²SCAN hybrid single point of the defect in the perfect supercell, with a search for lower electronic states, in our DFT code (576 atoms): 221 s on one H100.", "dielectric-dependent r²SCAN hybrid single point of the host alone in the perfect supercell, with a search for lower electronic states, in our DFT code (576 atoms): 68 s on one H100."]}